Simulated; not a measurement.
{"material": "amorphous Si₀.₈Sc₀.₂O₁.₉ on Si", "family": "amorphous insulators on silicon, germanium and other cubic channels", "design": {"channel": "Si", "host": "Si", "guest": "Sc", "share": 0.2, "nitrogen": 0}, "what": "one periodic stack of amorphous Si₀.₈Sc₀.₂O₁.₉ and Si(001), with two interfaces", "formula": "Sc8O92Si120", "method": "A stack is periodic, with two abrupt interfaces on Si(001), and has no native oxide, interlayer, hydrogen or fixed charge. The insulator has just enough extra anions to take the electrons of the faces' cut bonds. The insulator was melted and quenched between the faces by the learned potential PET-MAD, with every mass set to 25 u, under restraints that keep the channel whole, its back bonds free of anions, the anions apart and the film unpolarised. Then r²SCAN relaxed it for up to about eight steps at one k-point, with the channel's inner planes held, and lined up the two sides by the potentials at their atoms. The insulator's edges are medians over 6 cells of the glass alone, which PET-MAD quenched and r²SCAN relaxed. They are from PBE0 with 1/ε∞ of exact exchange, in one snapshot of PET-MAD's zero-point and 300 K vibrations. The channel's edges are HSE06's at r²SCAN's lattice, with the valence edge raised as spin–orbit coupling raises r²SCAN's. The code is our DFT code, but for the channel's lattice and spin–orbit shift and the glass's ε∞, which are VASP's.", "check_against_measurements": {"summary": "This method failed its check, against internal photoemission from one group on 12 channels and photoemission from seven groups on silicon. Between channels, a change in the insulator's conduction edge over the channel's valence edge was 0.68 eV off (root mean square), where 0.5 was allowed and predicting no change gives 0.70. A change of insulator was 0.69 eV off for electrons, against 0.64, and 0.87 for holes, against 0.92. Without silica, both were about twice as far off as predicting no change. Against internal photoemission, the conduction edges of insulators other than silica lay 0.5 eV too low on silicon, on average, and 0.5 eV too high on germanium. Barriers for holes were 0.7 eV too high on average, and Al₂O₃'s and HfO₂'s on silicon 0.9 to 2.3 eV too high. Nine of the alloy channels weren't compared, SiGe among them. The channel's gap, which the barrier for electrons subtracts, is unchecked, as are the density, the permittivity and the bonds.", "properties": {}}, "caveats": ["The potential feels no long-range field, and it sets where the ions near the interface end up, and so the interface's dipole. Melting eight pairs again in r²SCAN moved their mean barriers by up to 0.7 eV, and the standard errors leave that out.", "A stack has a gap if r²SCAN gives it over 0.3 eV at its one k-point. The others are averaged in, and the mean is unsound if they are the majority.", "By our own rule, a cell is partly crystallised if its cations' strongest Bragg peak is over half a perfect crystal's. Glassy ones have 0.15 to 0.4 of it, and some lie between.", "The hybrid's gaps of these glasses can miss those of real films by about 2 eV either way. Silica's is 9.9 eV against a measured 8.9 (Afanas'ev and Stesmans, 2000)."], "against_photoemission": "This very pair wasn't compared. In the check's SiO₂ on Si, the insulator's conduction edge over the channel's valence edge is 0.11 eV below the median of 3 series of measurements (whose values span 0.2 eV), and the barrier for holes is 1.13 eV above the median of 5 series of measurements (whose values span 0.5 eV). This design may miss by another amount.", "this_stack": {"electron_barrier_ev": 3.757, "hole_barrier_ev": 4.179, "r2scan_gap_at_one_k_point_ev": 0.646}, "mean_of_all_stacks": {"electron_barrier_ev": 2.913, "hole_barrier_ev": 5.023, "percent_with_a_gap": 100.0}, "partly_crystallised": false, "strongest_bragg_peak_of_the_cations": 0.346, "mean_atom_of_the_channel_faces": {"bonds_to_insulator_anions": 2.062, "bonds_to_insulator_cations": 0.0, "bonds_along_the_face": 0.0, "share_with_under_four_bonds": 0.062}, "largest_force_left_ev_angstrom": 0.085, "quench_ps": 13.8, "structure_from_learned_potential": {"lattice_angstrom": [[10.88, 0.0, 0.0], [0.0, 10.88, 0.0], [0.0, 0.0, 31.805]], "sites_fractional": [["Si", 0.0207, 0.0242, 0.4294], ["Si", 0.2229, 0.2334, 0.4338], ["Si", 0.9672, 0.4612, 0.4155], ["Si", 0.2727, 0.7788, 0.4327], ["Si", 0.4807, 0.9833, 0.4282], ["Si", 0.7484, 0.2986, 0.4456], ["Si", 0.5745, 0.5026, 0.4496], ["Si", 0.7383, 0.7259, 0.4223], ["Si", 0.1313, 0.3683, 0.3844], ["Si", 0.3691, 0.1278, 0.3887], ["Si", 0.1288, 0.8783, 0.3864], ["Si", 0.3701, 0.6342, 0.3865], ["Si", 0.6177, 0.3776, 0.3886], ["Si", 0.8644, 0.1338, 0.3914], ["Si", 0.6255, 0.8766, 0.3855], ["Si", 0.8712, 0.6182, 0.3794], ["Si", 0.993, 0.2447, 0.3437], ["Si", 0.2502, 0.0025, 0.3425], ["Si", 0.0043, 0.752, 0.3427], ["Si", 0.2524, 0.504, 0.3436], ["Si", 0.4964, 0.2497, 0.3448], ["Si", 0.7538, 0.0041, 0.3442], ["Si", 0.4992, 0.7496, 0.3429], ["Si", 0.7424, 0.4909, 0.3408], ["Si", 0.125, 0.125, 0.2993], ["Si", 0.375, 0.375, 0.2993], ["Si", 0.125, 0.625, 0.2993], ["Si", 0.375, 0.875, 0.2993], ["Si", 0.625, 0.125, 0.2993], ["Si", 0.875, 0.375, 0.2993], ["Si", 0.625, 0.625, 0.2993], ["Si", 0.875, 0.875, 0.2993], ["Si", 0.0, 0.0, 0.2566], ["Si", 0.25, 0.25, 0.2566], ["Si", 0.0, 0.5, 0.2566], ["Si", 0.25, 0.75, 0.2566], ["Si", 0.5, 0.0, 0.2566], ["Si", 0.75, 0.25, 0.2566], ["Si", 0.5, 0.5, 0.2566], ["Si", 0.75, 0.75, 0.2566], ["Si", 0.125, 0.375, 0.2138], ["Si", 0.375, 0.125, 0.2138], ["Si", 0.125, 0.875, 0.2138], ["Si", 0.375, 0.625, 0.2138], ["Si", 0.625, 0.375, 0.2138], ["Si", 0.875, 0.125, 0.2138], ["Si", 0.625, 0.875, 0.2138], ["Si", 0.875, 0.625, 0.2138], ["Si", 0.0, 0.25, 0.171], ["Si", 0.25, 0.0, 0.171], ["Si", 0.0, 0.75, 0.171], ["Si", 0.25, 0.5, 0.171], ["Si", 0.5, 0.25, 0.171], ["Si", 0.75, 0.0, 0.171], ["Si", 0.5, 0.75, 0.171], ["Si", 0.75, 0.5, 0.171], ["Si", 0.125, 0.125, 0.1283], ["Si", 0.375, 0.375, 0.1283], ["Si", 0.125, 0.625, 0.1283], ["Si", 0.375, 0.875, 0.1283], ["Si", 0.625, 0.125, 0.1283], ["Si", 0.875, 0.375, 0.1283], ["Si", 0.625, 0.625, 0.1283], ["Si", 0.875, 0.875, 0.1283], ["Si", 0.999, 0.0005, 0.0818], ["Si", 0.2466, 0.251, 0.0885], ["Si", 0.005, 0.4969, 0.0834], ["Si", 0.2557, 0.7444, 0.0848], ["Si", 0.504, 0.9933, 0.0884], ["Si", 0.7619, 0.2463, 0.0845], ["Si", 0.5075, 0.4968, 0.0879], ["Si", 0.7574, 0.7491, 0.0856], ["Si", 0.1329, 0.3675, 0.0409], ["Si", 0.378, 0.1252, 0.0519], ["Si", 0.1347, 0.8711, 0.0422], ["Si", 0.3906, 0.6198, 0.0441], ["Si", 0.6426, 0.3829, 0.0463], ["Si", 0.8789, 0.1314, 0.0338], ["Si", 0.6344, 0.8817, 0.0449], ["Si", 0.8838, 0.6268, 0.0414], ["Si", 0.0469, 0.2258, 0.9898], ["Si", 0.2515, 0.0193, 0.0061], ["Si", 0.9978, 0.7635, 0.9984], ["Si", 0.3019, 0.4566, 0.0067], ["Si", 0.5046, 0.254, 0.0143], ["Si", 0.7005, 0.0459, 0.9993], ["Si", 0.5428, 0.7255, 0.005], ["Si", 0.7468, 0.5163, 0.9982], ["O", 0.3449, 0.0758, 0.8509], ["Si", 0.4422, 0.5348, 0.5298], ["Si", 0.9871, 0.8262, 0.5717], ["O", 0.3818, 0.8797, 0.444], ["Si", 0.4404, 0.8015, 0.729], ["Si", 0.5458, 0.5033, 0.8805], ["O", 0.0073, 0.4228, 0.6197], ["O", 0.8909, 0.8086, 0.5336], ["O", 0.3759, 0.6578, 0.5433], ["Sc", 0.8245, 0.4134, 0.8957], ["Si", 0.1064, 0.3031, 0.8939], ["O", 0.0777, 0.825, 0.6745], ["O", 0.7219, 0.9869, 0.9534], ["O", 0.5361, 0.0554, 0.469], ["O", 0.2151, 0.5732, 0.7989], ["O", 0.8799, 0.238, 0.7874], ["O", 0.34, 0.793, 0.6902], ["O", 0.0191, 0.9735, 0.5712], ["O", 0.5016, 0.7985, 0.9634], ["Si", 0.84, 0.9087, 0.9369], ["Si", 0.0984, 0.8443, 0.8369], ["O", 0.6367, 0.6209, 0.8875], ["Si", 0.5761, 0.1491, 0.5866], ["Si", 0.2527, 0.3208, 0.528], ["O", 0.1256, 0.1842, 0.8613], ["O", 0.5806, 0.5314, 0.5472], ["O", 0.1191, 0.3661, 0.5454], ["O", 0.7675, 0.0368, 0.8256], ["O", 0.5897, 0.2886, 0.5734], ["O", 0.8278, 0.8606, 0.6916], ["Si", 0.4726, 0.008, 0.8628], ["O", 0.2177, 0.9884, 0.711], ["O", 0.6156, 0.1908, 0.7698], ["O", 0.3562, 0.4162, 0.5426], ["Si", 0.2518, 0.7106, 0.7829], ["O", 0.1061, 0.7452, 0.5688], ["Si", 0.3093, 0.0735, 0.5779], ["O", 0.8245, 0.2287, 0.8839], ["O", 0.7953, 0.1402, 0.697], ["O", 0.6402, 0.6208, 0.9899], ["Si", 0.8663, 0.8735, 0.4894], ["O", 0.809, 0.4564, 0.9579], ["O", 0.2317, 0.0939, 0.7825], ["O", 0.999, 0.2655, 0.6844], ["Sc", 0.7749, 0.1066, 0.7627], ["O", 0.4648, 0.3812, 0.7486], ["O", 0.5622, 0.1093, 0.8814], ["Si", 0.8258, 0.3758, 0.7886], ["O", 0.1834, 0.5964, 0.8927], ["O", 0.639, 0.6366, 0.4452], ["O", 0.2927, 0.3033, 0.8181], ["O", 0.3087, 0.9444, 0.5553], ["O", 0.9216, 0.9917, 0.9073], ["O", 0.0556, 0.6962, 0.9569], ["O", 0.4396, 0.1055, 0.6008], ["Si", 0.7072, 0.2202, 0.664], ["Si", 0.6575, 0.0699, 0.4981], ["O", 0.9265, 0.5024, 0.6924], ["O", 0.4525, 0.5164, 0.4772], ["Si", 0.2504, 0.1661, 0.827], ["O", 0.7931, 0.7809, 0.9171], ["O", 0.1226, 0.1265, 0.4449], ["O", 0.7302, 0.1961, 0.4838], ["Sc", 0.9336, 0.0905, 0.8574], ["O", 0.1971, 0.082, 0.614], ["Si", 0.7319, 0.7991, 0.7254], ["O", 0.7535, 0.4, 0.8307], ["O", 0.0152, 0.4018, 0.8727], ["O", 0.843, 0.7658, 0.4558], ["Sc", 0.2543, 0.7815, 0.535], ["O", 0.2788, 0.1851, 0.5456], ["O", 0.2057, 0.743, 0.4749], ["O", 0.2418, 0.3611, 0.9016], ["O", 0.045, 0.2671, 0.9401], ["Si", 0.0519, 0.0775, 0.6046], ["O", 0.0386, 0.9727, 0.826], ["Si", 0.852, 0.5315, 0.7349], ["O", 0.254, 0.3077, 0.4764], ["Si", 0.3876, 0.862, 0.9402], ["Sc", 0.664, 0.2355, 0.8564], ["O", 0.1461, 0.1143, 0.9901], ["Si", 0.3175, 0.0475, 0.7437], ["Si", 0.959, 0.1267, 0.7009], ["O", 0.6695, 0.1278, 0.6267], ["O", 0.886, 0.3692, 0.4445], ["Si", 0.9445, 0.8747, 0.6593], ["O", 0.9733, 0.0291, 0.65], ["O", 0.6238, 0.0662, 0.5471], ["O", 0.6226, 0.3824, 0.8958], ["O", 0.7428, 0.9533, 0.4896], ["O", 0.1671, 0.7597, 0.7441], ["O", 0.4928, 0.4932, 0.8341], ["O", 0.9787, 0.9592, 0.4736], ["Si", 0.7634, 0.6931, 0.8772], ["O", 0.5848, 0.7823, 0.715], ["O", 0.4315, 0.8994, 0.8947], ["Si", 0.281, 0.498, 0.9154], ["O", 0.7554, 0.4203, 0.745], ["O", 0.1105, 0.8292, 0.8885], ["O", 0.4241, 0.5265, 0.9108], ["O", 0.5492, 0.9313, 0.8261], ["O", 0.9086, 0.8736, 0.9816], ["O", 0.4018, 0.158, 0.7274], ["Si", 0.6929, 0.9083, 0.8166], ["Si", 0.5182, 0.2515, 0.735], ["O", 0.9101, 0.8095, 0.6161], ["O", 0.992, 0.2046, 0.5909], ["O", 0.2801, 0.7606, 0.9423], ["O", 0.7282, 0.9, 0.7648], ["O", 0.5891, 0.2618, 0.6902], ["O", 0.4157, 0.9338, 0.7515], ["O", 0.9317, 0.4931, 0.7796], ["O", 0.0184, 0.7288, 0.8209], ["O", 0.5946, 0.152, 0.991], ["O", 0.4033, 0.3495, 0.9923], ["O", 0.7441, 0.7846, 0.8371], ["O", 0.6733, 0.4109, 0.4755], ["Sc", 0.034, 0.5594, 0.833], ["O", 0.8735, 0.3871, 0.552], ["Si", 0.1533, 0.7236, 0.9197], ["Si", 0.932, 0.382, 0.6607], ["Si", 0.9977, 0.3487, 0.5743], ["O", 0.8716, 0.5921, 0.8715], ["O", 0.2431, 0.5127, 0.9643], ["O", 0.7934, 0.6675, 0.7374], ["Si", 0.2001, 0.8417, 0.7029], ["Sc", 0.3694, 0.4495, 0.7938], ["O", 0.3948, 0.6988, 0.7643], ["Sc", 0.6951, 0.3976, 0.5425], ["O", 0.7923, 0.3367, 0.65], ["O", 0.337, 0.9792, 0.9666], ["O", 0.2391, 0.815, 0.8193]]}, "structure_after_r2scan": {"lattice_angstrom": [[10.88, 0.0, 0.0], [0.0, 10.88, 0.0], [0.0, 0.0, 31.805]], "sites_fractional": [["Si", 0.0184, 0.0195, 0.4285], ["Si", 0.2165, 0.2316, 0.4321], ["Si", 0.9608, 0.4601, 0.4142], ["Si", 0.2706, 0.7761, 0.4312], ["Si", 0.4746, 0.9835, 0.4264], ["Si", 0.7402, 0.3014, 0.444], ["Si", 0.5645, 0.5038, 0.447], ["Si", 0.7321, 0.7251, 0.4208], ["Si", 0.128, 0.369, 0.3841], ["Si", 0.3645, 0.1282, 0.3881], ["Si", 0.1259, 0.8756, 0.3848], ["Si", 0.3711, 0.63, 0.3863], ["Si", 0.6113, 0.3764, 0.3863], ["Si", 0.8637, 0.1297, 0.3898], ["Si", 0.6224, 0.8782, 0.3853], ["Si", 0.8669, 0.6191, 0.3787], ["Si", 0.9913, 0.2443, 0.3432], ["Si", 0.2487, 0.0014, 0.3421], ["Si", 0.002, 0.7498, 0.3419], ["Si", 0.2515, 0.5021, 0.3432], ["Si", 0.4928, 0.2462, 0.3437], ["Si", 0.7511, 0.002, 0.3435], ["Si", 0.4991, 0.7491, 0.3427], ["Si", 0.7408, 0.4888, 0.3403], ["Si", 0.125, 0.125, 0.2993], ["Si", 0.375, 0.375, 0.2993], ["Si", 0.125, 0.625, 0.2993], ["Si", 0.375, 0.875, 0.2993], ["Si", 0.625, 0.125, 0.2993], ["Si", 0.875, 0.375, 0.2993], ["Si", 0.625, 0.625, 0.2993], ["Si", 0.875, 0.875, 0.2993], ["Si", 0.0, 0.0, 0.2566], ["Si", 0.25, 0.25, 0.2566], ["Si", 0.0, 0.5, 0.2566], ["Si", 0.25, 0.75, 0.2566], ["Si", 0.5, 0.0, 0.2566], ["Si", 0.75, 0.25, 0.2566], ["Si", 0.5, 0.5, 0.2566], ["Si", 0.75, 0.75, 0.2566], ["Si", 0.125, 0.375, 0.2138], ["Si", 0.375, 0.125, 0.2138], ["Si", 0.125, 0.875, 0.2138], ["Si", 0.375, 0.625, 0.2138], ["Si", 0.625, 0.375, 0.2138], ["Si", 0.875, 0.125, 0.2138], ["Si", 0.625, 0.875, 0.2138], ["Si", 0.875, 0.625, 0.2138], ["Si", 0.0, 0.25, 0.171], ["Si", 0.25, 0.0, 0.171], ["Si", 0.0, 0.75, 0.171], ["Si", 0.25, 0.5, 0.171], ["Si", 0.5, 0.25, 0.171], ["Si", 0.75, 0.0, 0.171], ["Si", 0.5, 0.75, 0.171], ["Si", 0.75, 0.5, 0.171], ["Si", 0.125, 0.125, 0.1283], ["Si", 0.375, 0.375, 0.1283], ["Si", 0.125, 0.625, 0.1283], ["Si", 0.375, 0.875, 0.1283], ["Si", 0.625, 0.125, 0.1283], ["Si", 0.875, 0.375, 0.1283], ["Si", 0.625, 0.625, 0.1283], ["Si", 0.875, 0.875, 0.1283], ["Si", 0.9971, 0.0013, 0.0815], ["Si", 0.2454, 0.2511, 0.0882], ["Si", 0.0039, 0.4972, 0.0833], ["Si", 0.2536, 0.7458, 0.0842], ["Si", 0.5013, 0.9949, 0.0879], ["Si", 0.7595, 0.2482, 0.0841], ["Si", 0.5051, 0.4989, 0.0875], ["Si", 0.755, 0.7512, 0.0851], ["Si", 0.1301, 0.3666, 0.0401], ["Si", 0.3743, 0.1253, 0.0506], ["Si", 0.1307, 0.8721, 0.041], ["Si", 0.3866, 0.6196, 0.0427], ["Si", 0.6377, 0.383, 0.0458], ["Si", 0.8744, 0.131, 0.0328], ["Si", 0.629, 0.8816, 0.0437], ["Si", 0.8807, 0.6262, 0.0412], ["Si", 0.0421, 0.2244, 0.9895], ["Si", 0.2467, 0.021, 0.0046], ["Si", 0.991, 0.7637, 0.9979], ["Si", 0.2986, 0.4548, 0.0054], ["Si", 0.5002, 0.255, 0.013], ["Si", 0.6939, 0.0469, 0.9984], ["Si", 0.5389, 0.7244, 0.0036], ["Si", 0.7422, 0.5167, 0.9984], ["O", 0.3235, 0.0667, 0.8484], ["Si", 0.4295, 0.5313, 0.5279], ["Si", 0.9646, 0.8275, 0.5704], ["O", 0.3781, 0.8777, 0.4422], ["Si", 0.4194, 0.8028, 0.7264], ["Si", 0.5315, 0.5016, 0.8789], ["O", 0.9856, 0.4238, 0.6171], ["O", 0.8646, 0.8181, 0.5329], ["O", 0.3616, 0.6544, 0.5404], ["Sc", 0.8163, 0.4127, 0.8966], ["Si", 0.0922, 0.3016, 0.8931], ["O", 0.0558, 0.8217, 0.673], ["O", 0.7114, 0.9863, 0.9523], ["O", 0.5268, 0.0598, 0.4669], ["O", 0.2002, 0.57, 0.7976], ["O", 0.8565, 0.24, 0.782], ["O", 0.3178, 0.7934, 0.6878], ["O", 0.0037, 0.9726, 0.5703], ["O", 0.4947, 0.7932, 0.9613], ["Si", 0.8256, 0.9024, 0.9364], ["Si", 0.0847, 0.8437, 0.836], ["O", 0.615, 0.6253, 0.8817], ["Si", 0.5646, 0.1392, 0.5818], ["Si", 0.2399, 0.3176, 0.5267], ["O", 0.1082, 0.1825, 0.8602], ["O", 0.568, 0.5274, 0.5451], ["O", 0.1069, 0.3644, 0.5441], ["O", 0.7507, 0.0381, 0.8231], ["O", 0.5721, 0.2762, 0.5648], ["O", 0.8051, 0.8631, 0.6895], ["Si", 0.4536, 0.0043, 0.8608], ["O", 0.1924, 0.9855, 0.7095], ["O", 0.5905, 0.1847, 0.7619], ["O", 0.3443, 0.4129, 0.5404], ["Si", 0.2346, 0.7074, 0.7812], ["O", 0.0786, 0.7405, 0.5641], ["Si", 0.2934, 0.067, 0.5748], ["O", 0.8119, 0.227, 0.8837], ["O", 0.7734, 0.1426, 0.6939], ["O", 0.6367, 0.6208, 0.9876], ["Si", 0.8557, 0.8742, 0.4869], ["O", 0.8042, 0.4576, 0.9575], ["O", 0.2125, 0.0946, 0.7801], ["O", 0.9766, 0.2652, 0.6809], ["Sc", 0.751, 0.1066, 0.7603], ["O", 0.4387, 0.3783, 0.7445], ["O", 0.5396, 0.1103, 0.8781], ["Si", 0.8022, 0.3764, 0.7865], ["O", 0.1694, 0.5957, 0.8918], ["O", 0.6289, 0.6378, 0.4425], ["O", 0.2754, 0.2975, 0.8167], ["O", 0.2846, 0.9394, 0.551], ["O", 0.9056, 0.9805, 0.9046], ["O", 0.0451, 0.6962, 0.9557], ["O", 0.4292, 0.0905, 0.5949], ["Si", 0.6854, 0.2213, 0.6607], ["Si", 0.6508, 0.0702, 0.4948], ["O", 0.9015, 0.5013, 0.6904], ["O", 0.4431, 0.5144, 0.4751], ["Si", 0.2309, 0.161, 0.8257], ["O", 0.7748, 0.7755, 0.9167], ["O", 0.1189, 0.1222, 0.4431], ["O", 0.7207, 0.1991, 0.482], ["Sc", 0.9166, 0.085, 0.8568], ["O", 0.1847, 0.0773, 0.6119], ["Si", 0.7095, 0.8004, 0.7235], ["O", 0.7356, 0.3942, 0.8298], ["O", 0.0015, 0.3999, 0.871], ["O", 0.8367, 0.7611, 0.455], ["Sc", 0.234, 0.7737, 0.5338], ["O", 0.2657, 0.1811, 0.5433], ["O", 0.1987, 0.7394, 0.4724], ["O", 0.2277, 0.3601, 0.8995], ["O", 0.0315, 0.2677, 0.9393], ["Si", 0.0383, 0.0757, 0.6039], ["O", 0.0248, 0.9721, 0.8246], ["Si", 0.8285, 0.5322, 0.7332], ["O", 0.2425, 0.3067, 0.475], ["Si", 0.3799, 0.8589, 0.9395], ["Sc", 0.6473, 0.2404, 0.8601], ["O", 0.1433, 0.1143, 0.9856], ["Si", 0.2946, 0.0476, 0.7408], ["Si", 0.9342, 0.1296, 0.6993], ["O", 0.655, 0.128, 0.6227], ["O", 0.8798, 0.3673, 0.4425], ["Si", 0.9241, 0.8753, 0.6584], ["O", 0.9568, 0.0295, 0.6488], ["O", 0.623, 0.0545, 0.5439], ["O", 0.6136, 0.3884, 0.8979], ["O", 0.7367, 0.9588, 0.4801], ["O", 0.1474, 0.753, 0.7422], ["O", 0.4821, 0.4722, 0.8328], ["O", 0.9747, 0.9528, 0.472], ["Si", 0.7459, 0.693, 0.8757], ["O", 0.5637, 0.7853, 0.7116], ["O", 0.419, 0.8957, 0.8932], ["Si", 0.2666, 0.4966, 0.9142], ["O", 0.7294, 0.4235, 0.7435], ["O", 0.1017, 0.8289, 0.8872], ["O", 0.4085, 0.5269, 0.9076], ["O", 0.5322, 0.9305, 0.8238], ["O", 0.8978, 0.8695, 0.9803], ["O", 0.3742, 0.1574, 0.721], ["Si", 0.6764, 0.9092, 0.8153], ["Si", 0.4915, 0.2494, 0.7294], ["O", 0.8894, 0.8113, 0.6148], ["O", 0.9813, 0.2032, 0.5894], ["O", 0.2705, 0.7595, 0.9411], ["O", 0.7066, 0.8983, 0.7632], ["O", 0.5625, 0.2626, 0.6841], ["O", 0.3953, 0.9361, 0.7482], ["O", 0.9087, 0.4939, 0.7775], ["O", 0.0042, 0.7278, 0.8202], ["O", 0.5902, 0.1544, 0.9888], ["O", 0.4002, 0.3497, 0.9895], ["O", 0.7326, 0.7882, 0.8361], ["O", 0.667, 0.4152, 0.473], ["Sc", 0.0156, 0.5586, 0.8319], ["O", 0.862, 0.3798, 0.5477], ["Si", 0.1434, 0.7238, 0.9188], ["Si", 0.9097, 0.3828, 0.6583], ["Si", 0.9841, 0.3463, 0.5725], ["O", 0.852, 0.5896, 0.8694], ["O", 0.2344, 0.5093, 0.9633], ["O", 0.7713, 0.6686, 0.7346], ["Si", 0.178, 0.8384, 0.7019], ["Sc", 0.3523, 0.4425, 0.7928], ["O", 0.3768, 0.6999, 0.7617], ["Sc", 0.6825, 0.3939, 0.5404], ["O", 0.7702, 0.3378, 0.6461], ["O", 0.3334, 0.9773, 0.9658], ["O", 0.2233, 0.8142, 0.8165]]}, "definitions": "The barrier for holes is the channel's valence edge less the insulator's, and that for electrons is the insulator's conduction edge less the channel's. By our own rule, the glass's valence edge passes over one filled level for every 20 anions, which in oxides usually puts it 0.2 to 0.7 eV under the highest, and with nitrogen can put it further. Its conduction edge passes over up to as many empty levels that are spread over fewer than ten atoms.", "run_times": ["r²SCAN and HSE06 on the channel's crystal in our DFT code (8 atoms): 26 s on 16 vCPUs (Intel Xeon).", "melt, quench and vibrations of the glass with PET-MAD, 6 runs (116 atoms): 1,742 to 3,213 s each on 4 vCPUs (AMD EPYC, Intel Xeon).", "r²SCAN relaxation of the glass in our DFT code, 6 runs (116 atoms): 104 to 599 s each on 16 vCPUs (AMD EPYC, Intel Xeon).", "levels of the glass in our DFT code, once with HSE06 and twice with dielectric-dependent PBE0, 6 runs (116 atoms): 260 to 508 s each on 16 vCPUs (AMD EPYC, Intel Xeon).", "melt and quench of the insulator on the channel with PET-MAD, 10 runs (220 atoms): 577 to 1,751 s each on 16 vCPUs (AMD EPYC, Intel Xeon).", "r²SCAN relaxation of the stack in our DFT code, 10 runs (220 atoms): 93 to 541 s each on 16 vCPUs (AMD EPYC, Intel Xeon)."]}